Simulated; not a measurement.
{"formula": "BaYCuTe2Se", "space_group": "Cmcm", "property": "point defect", "of": {"defect": "interstitial H"}, "method": {"name": "HSE06 supercell at one k-point, with the atoms held where r²SCAN+rVV10 left them after a search in PBEsol, and corrected for its size", "program": "VASP 6.6.1, with our DFT code for the band gap and the permittivities, our DFT code for the step to the valence-band top, and pydefect 0.10.1 for the correction", "known_error": "Hydrogen's levels were 0.09 eV from measured ones on average in eight semiconductors. Any check of this hybrid's levels against measurement, here or in the notes, used r²SCAN's step from the supercell's highest filled level to the valence-band top. None was repeated with the hybrid's own step, which is used here. That step is calculated in our DFT code, and is taken to be the same in VASP."}, "notes": ["Charges from +1 to −1 were calculated, in a supercell of 48 atoms whose images lie 9.8 Å apart. There, at one mean-value k-point, away from Γ, VASP relaxed twelve defect structures with PBEsol, and then, with r²SCAN+rVV10, the best at each charge that the defect held. A relaxation stops, often at its first step in the second functional, once it is predicted to gain under 4 meV more in the first or 8 meV in the second, and that gain is counted. One that runs out of steps may have up to 50 meV left. The size correction (after Kumagai and Oba) uses a static permittivity of 13.5 to 15.3 by axis.", "Only its likeliest places were calculated, so a lower one may have been missed. Only the nearest neighbours are listed, so longer bonds may be left out.", "The remaining notes are on the crystal's structure and ground state.", "r²SCAN+rVV10 puts Cu's and Ag's filled d levels too high, so such a compound's gap is typically 0.6 to 1.1 eV too narrow, and can close.", "With spin–orbit coupling a gap in r²SCAN+rVV10 is usually too narrow, so it needn't be nearer the real one than the gap without."], "values": {"host_band_gap_eV": 1.27, "stable_charges": [1, -1], "further_charges_may_be_stable": true, "transition_levels": [{"charges": "+1/-1", "above_valence_band_eV": 0.7, "below_conduction_band_eV": 0.57}]}, "structure": {"cell": {"a": 4.327, "b": 14.663, "c": 10.849}, "sites": [["Ba", "4c", 0, 0.2693, 0.25], ["Y", "4a", 0, 0, 0], ["Cu", "4c", 0, 0.5293, 0.25], ["Te", "8f", 0, 0.3595, 0.5609], ["Se", "4c", 0, 0.9383, 0.25]], "relaxed_in": "r²SCAN+rVV10", "starting_structure": "a calculated one from the Open Quantum Materials Database"}, "ground_state": {"method": "r²SCAN+rVV10", "program": "our DFT code", "energy_above_hull_meV_per_atom": 0, "magnetic_order": "none"}, "notes_on_the_results": {"notes": ["VASP then ran HSE06 on three of the defect's structures and on the perfect cell, with the atoms held. Those are the states that were stable in r²SCAN or might become so, and the hybrid hasn't tested any other charge. The valence-band top is the perfect cell's highest level, moved by HSE06's own step from its k-point to the true top, and the gap of 1.3 eV is HSE06's by our DFT code. These values leave out spin–orbit coupling, which narrows the ground state's gap by 0.14 eV. The step from the perfect cell's highest filled level to the valence-band top is 0.35 eV, by two HSE06 runs in our DFT code on r²SCAN+rVV10's structures: the perfect supercell at its one k-point, and the crystal's own cell on a k-mesh. Having only one k-point shifts that level, usually downwards through the exact exchange, and counting the step from it cancels that error.", "As the Fermi level rises through the gap, the defect's charge goes from +1 to −1. (+1/−1) lies 0.70 eV above the valence-band top and 0.57 eV below the conduction-band bottom. It takes more than one electron at once, but there the charge 0 lies 0.02 eV higher, so near that a negative U isn't shown.", "Counting from the valence-band top, the study from r²SCAN+rVV10's energies, in the same gap, has (+1/0) at 0.59 eV; (0/−1) at 0.83 eV.", "At a charge of +1, it has 1 Se at 1.58 Å and 1 Cu at 1.85 Å. At a charge of −1, it has 1 Cu at 1.71 Å and 2 Y at 2.16 Å."]}, "run_times": {"this_property": ["Our DFT code, r²SCAN single point, 2 runs (12 atoms): 13 s (48 k-points) and 18 s (120 k-points) on 4 vCPUs (AMD EPYC).", "Our DFT code, r²SCAN single point with band energies (12 atoms, 80 k-points, bands at 71 k-points): 13 s on 16 vCPUs (AMD EPYC).", "Our DFT code, r²SCAN single point with band energies (12 atoms, 80 k-points, bands at 15 k-points): 19 s on 4 vCPUs (AMD EPYC).", "Our DFT code, HSE06 single point with band energies (12 atoms, 60 k-points, bands at 2 k-points): 3.5 min on 16 vCPUs (Intel Xeon).", "Our DFT code, HSE06 single point (12 atoms, 60 k-points): 2.0 min on 16 vCPUs (Intel Xeon).", "Our DFT code, r²SCAN single point with band energies (12 atoms, 81 k-points, bands at 4 k-points): 17 s on 4 vCPUs (Intel Xeon).", "Our DFT code, r²SCAN DFPT Γ-point phonons, permittivity and Born charges with their ground state (12 atoms, 80 k-points, 240-point k-mesh for the density and further k-points of its own for the field's response): 2.9 min on 16 vCPUs (Intel Xeon).", "pydefect, finite-size charge corrections, 14 runs: 2 to 3 s each on 4 vCPUs (AMD EPYC), summing to 32 s.", "Our DFT code, HSE06 single point of the perfect supercell for the step to the valence-band top (48 atoms, 1 k-point): 64 s on 16 vCPUs (Intel Xeon).", "Our DFT code, HSE06 single point with band edges for the step to the valence-band top (12 atoms, 72 k-points): 70 s on 16 vCPUs (Intel Xeon).", "Its runs, timed or not, include those on the perfect crystal, and the semilocal search for the defect's structures."]}}